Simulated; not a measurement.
{"formula": "SrAuP", "space_group": "P-6m2", "property": "band gap", "method": {"name": "HSE06, without phonons or spin–orbit coupling, but for the values that name the coupling", "program": "dft", "known_error": "In our tests HSE06 closed several narrow gaps, of up to 0.3 eV, and an optical one of 0.75 eV. A zero can also be false where the real crystal has a lower symmetry."}, "caution": "The crystal's structure or ground state is in some doubt; see the notes after the results.", "values": {"band_gap_eV": 0.0, "band_gap_with_spin_orbit_eV": 0.0}, "structure": {"cell": {"a": 4.335, "c": 12.801}, "sites": [["Sr", "1a", 0, 0, 0], ["Sr", "2g", 0, 0, 0.3341], ["Au", "1d", "1/3", "2/3", 0.5], ["Au", "2i", "2/3", "1/3", 0.1651], ["P", "1f", "2/3", "1/3", 0.5], ["P", "2h", "1/3", "2/3", 0.1701]], "relaxed_in": "r²SCAN", "starting_structure": "a calculated one from the Alexandria database"}, "ground_state": {"method": "r²SCAN", "program": "dft", "energy_above_hull_meV_per_atom": 7, "band_gap_eV": 0.0, "band_gap_with_spin_orbit_eV": 0.0, "magnetic_order": "none"}, "notes_on_the_results": {"notes": ["The valence and conduction bands overlap, by at least 0.21 eV.", "When HSE06 is made self-consistent with spin–orbit coupling, any gap is still under 0.05 eV.", "The remaining notes are on the crystal's structure and ground state.", "The crystal lies 7 meV per atom above another structure of this formula, one from the Materials Project in space group P6_3/mmc."]}, "run_times": {"this_property": ["HSE06 single point with band energies (9 atoms, 108 k-points, bands at 4 k-points): 71 s on 16 vCPUs (Intel Xeon).", "HSE06+SOC single point with band energies (9 atoms, 108 k-points, bands at 2 k-points): 8.1 min on 32 vCPUs (Intel Xeon).", "Together these used 4.6 vCPU-hours."]}}